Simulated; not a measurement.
{"formula": "BaBe(PO4)F", "space_group": "Cc", "property": "elastic stiffness", "method": {"name": "r²SCAN, from the stresses under strains of about 1% with the atoms relaxed, at 0 K", "program": "dft", "known_error": "In our tests of r²SCAN on semiconductors and insulators without moments, the bulk modulus was typically 6% from the measured one (167 crystals), and the shear modulus 4%, mostly too high (57)."}, "notes": ["The constants are the independent ones, in Voigt's notation, with x along a and y in the plane of a and b.", "The first three moduli are a polycrystal's, as Hill's means of Reuss's and Voigt's bounds, and they give the sound speeds and the Debye temperature. The hydrostatic bulk modulus is a single crystal's, in the limit of zero pressure. The minimum conductivity is Cahill's estimate of what vibrations alone would carry in the same solid fully disordered, at high temperature, and isn't the crystal's.", "An elastically stable crystal can still have unstable vibrations.", "The remaining notes are on the crystal's structure and ground state.", "The gap in r²SCAN is typically 20 to 30% too narrow, by our tests."], "values": {"bulk_modulus_GPa": 79.4, "shear_modulus_GPa": 41.6, "young_modulus_GPa": 106, "poisson_ratio": 0.28, "elastically_stable": true, "elastic_constants_GPa": {"C11": 135, "C12": 50.8, "C13": 48.1, "C22": 113, "C23": 51.6, "C33": 176, "C44": 48.4, "C55": 34.8, "C66": 37.9, "C15": -0.9, "C25": -0.7, "C35": 1.6, "C46": -3.1}, "density_g_per_cm3": 4.34, "hydrostatic_bulk_modulus_GPa": 78.3, "bulk_modulus_bounds_GPa": [78.3, 80.5], "shear_modulus_bounds_GPa": [40.7, 42.4], "universal_anisotropy_index": 0.24, "bulk_over_shear_modulus": 1.91, "young_moduli_along_x_y_z_GPa": [108, 86.6, 147], "linear_compressibilities_along_x_y_z_per_TPa": [4.29, 5.63, 2.85], "longitudinal_sound_speed_km_per_s": 5.57, "transverse_sound_speed_km_per_s": 3.1, "mean_sound_speed_km_per_s": 3.45, "debye_temperature_K": 443, "minimum_lattice_thermal_conductivity_W_per_m_K": 1.2}, "measured": ["Measured on BaBe(PO4)F (babefphite, P1): density 4.325 g/cm³ (calculated from cell, X-ray cell).", "Measured on BaBe(PO4)F (babefphite, P1): density 4.31 g/cm³ (measured specific gravity, natural mineral)."], "structure": {"cell": {"a": 6.888, "b": 6.891, "c": 9.053, "beta": 111.98}, "sites": [["Ba", "4a", 0, 0.1255, 0], ["Be", "4a", 0.0933, 0.3831, 0.6643], ["P", "4a", 0.4303, 0.1362, 0.8349], ["O", "4a", 0.0075, 0.4354, 0.8029], ["O", "4a", 0.0871, 0.2067, 0.3406], ["O", "4a", 0.2148, 0.1767, 0.7023], ["O", "4a", 0.3985, 0.1256, 0.9951], ["F", "4a", 0.2468, 0.4558, 0.153]], "relaxed_in": "r²SCAN", "starting_structure": "a measured one from the Crystallography Open Database"}, "ground_state": {"method": "r²SCAN", "program": "dft", "energy_above_hull_meV_per_atom": 0, "magnetic_order": "none"}, "notes_on_the_results": {"notes": ["The remaining notes are on the crystal's structure and ground state.", "The crystal's relaxation began in space group P1 with 16 atoms in the primitive cell, and ended within 0.03 Å of the higher symmetry of space group Cc."]}, "run_times": {"this_property": ["r²SCAN relaxation in a fixed cell for the elastic constants, 13 runs (16 atoms, 120 k-points): from 13 s (1 step) to 48 s (6 steps) on 16 vCPUs (AMD EPYC), summing to 6.9 min."]}}